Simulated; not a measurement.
{"title": "The residual resistivity of CoSi2 (fluorite) with Rh on sites of Co, 2.9 for each 100 of all its sites, which is 9% of its Co sites", "composition, at.%": {"Co": 30.4, "Si": 66.7, "Rh": 2.9}, "the perfect crystal": "CoSi2 (fluorite), Fm-3m (225)", "series": ["The residual resistivity of CoSi2 (fluorite) with Rh on sites of Co", "The residual resistivity of CoSi2 (fluorite) with defects, about 3 for each 100 of all the crystal's sites", "The residual resistivity of silicides with Rh on sites of the other element, about 3 for each 100 of all the crystal's sites"], "method": "The Kubo–Greenwood formula, summed by our own script on the levels and velocities of plane-wave PAW DFT in VASP 6.6.1, in r²SCAN, PBEsol and LDA, all on structures that PBEsol relaxed at 400 eV on 2×2×2 k-points. Each method has one self-consistent run on each cell, on 8 other inequivalent k-points, at 400 eV, with a Gaussian smearing of 0.1 eV and the PBE PAW datasets Si, Co and Rh. These cells have no spin, since PBEsol, begun with parallel moments, had kept none over 0.15 μB by the end of its relaxation, though its iterations can lose weak ones. A periodic cell conducts perfectly by itself, so each one's conductivity, as a mean over directions, was summed with an added scattering rate η of 0.1 to 0.5 eV (a Lorentzian's half width), and fitted to 1/(ρ + aη) + cη. The result is the cells' mean ρ, and the extrapolation is our own. The atoms are at rest, so it leaves out phonons, as well as grain boundaries, surfaces, spin–orbit coupling and localisation beyond the cell.", "structures found by": "Three supercells of different shapes each had 69 Co and 138 Si sites. In each, 6 random Co atoms were replaced by Rh. Each cell was shaken and relaxed on the learned potential PET-MAD, and PBEsol then relaxed its atoms and its cell. The disorder is frozen in, and wasn't annealed. We didn't calculate whether the crystal would hold so much, or would hold it in this form, so a real film may instead have other defects, clusters or a second phase.", "our tests": "We compared about 680 of our results with about 3 defects for each 100 sites, in PBEsol, with the dilute limit by another method and program, which they needn't match exactly. In hosts with ample carriers, about 530 defects with no spin gave a median of 0.99 times that limit, with four fifths between 0.78 and 1.22 times, and all between 0.3 and 2.5. Another 70 weak scatterers, whose limit is under 5 µΩ·cm, gave 0.8 to 2.3 times, and 34 that were run with spin 0.2 to 1.9. In semimetals and other hosts with few carriers, 46 gave 0.1 to 3.3 times. That leaves out the cases that we call unresolved and ten whose guests lay in another place, and no larger amount was compared. The functionals share these errors, so their spread is no bound on them.", "lab check": "This method narrowly passed its lab check on crystals. r²SCAN (or PBEsol, for three with moments) was off by a factor of 1.32 on average, where our limit for passing is 1.35, against the measured residual resistivities of 21 crystals with 2 to 26% of vacancies or solutes. It gave 0.6 to 1.3 times the measured value, but 3.5 times for one nitride whose perfect crystal is unstable. It put in the right order all ten pairs that differ only in amount, and whose measured values differ by over 20%. None had interstitials or exchanged atoms, and none was of NiAl, TiN, Ru, Mo, Rh or Ir.", "doubts": ["Some of these results are doubtful; see the notes after them."], "results": {"r²SCAN": {"the residual resistivity, in µΩ·cm": 9.2, "the same from each cell alone, µΩ·cm": [8.5, 9.8, 9.2], "the same from η of 0.2 to 0.6 eV, µΩ·cm": 11.0, "the same for the perfect crystal, which should give zero, µΩ·cm": 0.3, "states at the Fermi level, per eV and atom": 0.3, "the perfect crystal's states there": 0.31}, "PBEsol": {"the residual resistivity, in µΩ·cm": 8.2, "the same from each cell alone, µΩ·cm": [7.8, 8.7, 8.0], "the same from η of 0.2 to 0.6 eV, µΩ·cm": 10.1, "the same for the perfect crystal, which should give zero, µΩ·cm": 0.4, "states at the Fermi level, per eV and atom": 0.32, "the perfect crystal's states there": 0.34}, "LDA": {"the residual resistivity, in µΩ·cm": 7.9, "the same from each cell alone, µΩ·cm": [7.5, 8.4, 7.8], "the same from η of 0.2 to 0.6 eV, µΩ·cm": 9.8, "the same for the perfect crystal, which should give zero, µΩ·cm": 0.4, "states at the Fermi level, per eV and atom": 0.32, "the perfect crystal's states there": 0.34}}, "the methods' range, as % of their mean": 15, "the resistivity over the number of defects for each 100 of all the sites, µΩ·cm": {"r²SCAN": 3.2, "PBEsol": 2.8, "LDA": 2.7}, "each element's rough share of the states at the Fermi level within the atoms' spheres, in r²SCAN, %": {"Co": 72, "Si": 22, "Rh": 6}, "the relaxed cells, in PBEsol": {"density, g/cm³": 5.18, "the perfect crystal's density, g/cm³": 5.09, "swelling over the perfect crystal with as many sites, % by volume (unsure by 0.5 points or more)": 1.6, "the largest principal strain of any cell against the perfect crystal, at equal volumes, % (unsure by up to 2 points)": 0.4, "rms move of the atoms from their sites, Å": 0.06, "shortest and typical distance from an atom of the first element to the nearest of the second, Å": {"Rh–Rh": [3.74, 3.82], "Rh–Co": [3.75, 3.77], "Rh–Si": [2.4, 2.41], "Co–Co": [3.71, 3.74], "Co–Si": [2.27, 2.29], "Si–Si": [2.51, 2.61]}}, "the first cell": {"vectors, Å": [[5.333, -8.021, 8.052], [-10.651, -8.006, -2.679], [7.978, -7.999, -10.699]], "atoms, Å": [["Si", 1.36, -14.61, -9.27], ["Si", 3.99, -11.99, -6.66], ["Si", 3.99, -11.98, -9.33], ["Si", 6.64, -9.34, -6.65], ["Si", 6.64, -9.35, -9.31], ["Si", -1.41, -14.61, -9.27], ["Si", 1.31, -17.35, -6.64], ["Si", 3.93, -14.62, -3.93], ["Si", 3.94, -14.62, -6.71], ["Si", 6.65, -12.01, -3.98], ["Si", 6.65, -12.02, -6.64], ["Si", -1.35, -17.35, -6.65], ["Si", -1.41, -17.42, -9.27], ["Si", 1.31, -14.67, -6.65], ["Si", 3.94, -17.4, -3.91], ["Si", 6.66, -14.69, -1.3], ["Si", 6.73, -14.63, -3.91], ["Si", 9.3, -12.01, -1.3], ["Si", 9.31, -12.02, -3.96], ["Si", 1.31, -17.34, -3.97], ["Si", 6.67, -17.36, -1.28], ["Si", 3.98, -6.66, -6.68], ["Si", 9.33, -14.7, -1.28], ["Si", 1.31, -20.01, -1.3], ["Si", 1.31, -20.03, -3.97], ["Si", 3.98, -17.34, -1.29], ["Si", -1.34, -12.0, -9.33], ["Si", 1.32, -9.33, -6.68], ["Si", -1.34, -14.69, -6.66], ["Si", 1.32, -11.99, -4.01], ["Si", 1.33, -12.0, -6.67], ["Si", 3.99, -9.34, -4.0], ["Si", 4.0, -9.35, -6.66], ["Si", -4.01, -14.67, -6.67], ["Si", -4.01, -14.68, -9.34], ["Si", -1.35, -11.99, -6.67], ["Si", 1.33, -14.69, -4.0], ["Si", 3.99, -12.01, -1.33], ["Si", 4.0, -12.02, -3.99], ["Si", 6.65, -9.34, -1.33], ["Si", 6.65, -9.35, -3.98], ["Si", -1.34, -14.67, -4.01], ["Si", 1.33, -17.37, -1.32], ["Si", 4.0, -14.68, 1.34], ["Si", 4.0, -14.69, -1.31], ["Si", 6.66, -12.02, 1.33], ["Si", 6.67, -12.02, -1.31], ["Si", -1.34, -17.35, -1.34], ["Si", -1.33, -17.36, -4.0], ["Si", 1.32, -14.67, -1.33], ["Si", 6.67, -14.7, 1.36], ["Si", -6.67, -12.01, -6.71], ["Si", 9.33, -12.03, 1.36], ["Si", -4.0, -9.33, -6.71], ["Si", -3.99, -12.02, -6.69], ["Si", -1.33, -9.33, -4.04], ["Si", -1.33, -9.34, -6.7], ["Si", 1.34, -6.66, -4.04], ["Si", -1.32, -12.02, -4.02], ["Si", 1.35, -9.35, -1.35], ["Si", 1.36, -9.36, -4.03], ["Si", 3.99, -6.67, -1.36], ["Si", 4.0, -6.68, -4.01], ["Si", -4.0, -12.01, -4.03], ["Si", -1.31, -14.7, -1.37], ["Si", 1.34, -12.01, 1.33], ["Si", 1.35, -12.03, -1.34], ["Si", 3.99, -9.35, 1.3], ["Si", 4.0, -9.35, -1.34], ["Si", -4.0, -14.68, -1.38], ["Si", -4.0, -14.69, -4.02], ["Si", -1.32, -12.0, -1.37], ["Si", 1.34, -14.69, 1.33], ["Si", 4.06, -11.96, 3.95], ["Si", 4.0, -12.02, 1.33], ["Si", 6.6, -9.4, 3.94], ["Si", 6.67, -9.36, 1.32], ["Si", -1.28, -14.62, 1.26], ["Si", 1.34, -4.01, -4.03], ["Si", -6.62, -9.41, -3.99], ["Si", -1.27, -17.42, 1.28], ["Si", -4.06, -6.72, -4.1], ["Si", -3.99, -9.35, -4.05], ["Si", -1.19, -6.68, -1.35], ["Si", -1.26, -6.73, -4.09], ["Si", 1.34, -4.01, -1.36], ["Si", -3.99, -12.02, -1.38], ["Si", -1.24, -9.41, 1.4], ["Si", -1.26, -9.4, -1.42], ["Si", 1.35, -6.68, 1.33], ["Si", 1.36, -6.67, -1.35], ["Si", -6.66, -12.04, -1.35], ["Si", -6.66, -12.03, -4.04], ["Si", -4.04, -9.4, -1.41], ["Si", -1.32, -12.02, 1.31], ["Si", 1.35, -9.35, 4.03], ["Si", 1.36, -9.34, 1.32], ["Si", 3.94, -6.75, 3.95], ["Si", 3.99, -6.68, 1.31], ["Si", -3.92, -11.98, 1.26], ["Si", -1.29, -14.61, 4.08], ["Si", -4.04, -3.94, -1.26], ["Si", 1.29, -11.95, 3.95], ["Si", 3.99, -9.35, 6.72], ["Si", 4.0, -9.35, 4.01], ["Si", -3.99, -14.69, 4.19], ["Si", -3.99, -14.68, 1.17], ["Si", -1.32, -12.01, 4.04], ["Si", 1.27, -1.39, -1.28], ["Si", -6.63, -6.62, -1.36], ["Si", -6.62, -9.41, -1.39], ["Si", 3.93, -14.62, -9.29], ["Si", -4.12, -6.67, -1.33], ["Si", 6.65, -12.0, -9.35], ["Si", -1.27, -3.94, -1.28], ["Si", -9.38, -9.43, -1.37], ["Si", -4.05, -9.4, 1.4], ["Si", 6.72, -14.62, -6.72], ["Si", -1.25, -6.61, 1.4], ["Si", 9.31, -12.02, -6.66], ["Si", 1.34, -4.02, 1.36], ["Si", 1.36, -17.41, -9.28], ["Si", 4.04, -19.97, -6.59], ["Si", 6.71, -17.4, -3.9], ["Si", -1.26, -9.4, 3.97], ["Si", 9.32, -14.69, -3.98], ["Si", 1.35, -6.68, 4.04], ["Si", 1.26, -19.98, -6.59], ["Si", -6.72, -11.98, 1.29], ["Si", 3.93, -17.41, -6.71], ["Si", 6.65, -20.0, -3.96], ["Si", 3.99, -9.33, -9.33], ["Si", 9.33, -17.35, -3.97], ["Si", 11.96, -14.68, -1.26], ["Si", 11.92, -14.74, -3.91], ["Si", 3.98, -20.0, -3.94], ["Si", -1.41, -14.6, -12.04], ["Si", 1.31, -11.98, -9.32], ["Co", 2.63, -13.31, -10.66], ["Co", 5.32, -10.66, -10.67], ["Co", -0.02, -18.7, -7.98], ["Co", 2.64, -16.02, -7.98], ["Co", 5.32, -13.32, -8.01], ["Co", 7.97, -10.7, -7.99], ["Co", 2.64, -18.68, -5.3], ["Co", 8.0, -13.35, -5.31], ["Co", 5.32, -18.69, -2.61], ["Co", 8.01, -16.03, -2.62], ["Co", 10.63, -13.36, -2.61], ["Co", -2.7, -13.32, -10.67], ["Co", -2.69, -16.01, -7.99], ["Co", -0.02, -13.33, -7.98], ["Co", 2.66, -10.67, -8.0], ["Co", 5.32, -8.01, -7.98], ["Co", -0.01, -16.02, -5.32], ["Co", 2.65, -13.33, -5.33], ["Co", 5.32, -10.68, -5.32], ["Co", -0.01, -18.68, -2.65], ["Co", 2.65, -16.01, -2.63], ["Co", 5.33, -13.35, -2.64], ["Co", 7.98, -10.68, -2.65], ["Co", 5.33, -16.02, 0.03], ["Co", 7.99, -13.36, 0.03], ["Co", -5.34, -13.34, -8.02], ["Co", -2.67, -10.67, -8.02], ["Co", -2.67, -13.35, -5.34], ["Co", 0.0, -10.67, -5.35], ["Co", 2.67, -8.01, -5.35], ["Co", -2.66, -16.02, -2.68], ["Co", 0.01, -13.34, -2.69], ["Co", 2.67, -10.68, -2.67], ["Co", 5.32, -8.01, -2.67], ["Co", 0.01, -16.02, -0.01], ["Co", 2.67, -13.35, 0.01], ["Co", 5.33, -10.68, 0.0], ["Co", 5.34, -13.35, 2.67], ["Co", 7.99, -10.7, 2.67], ["Co", -5.33, -10.69, -5.37], ["Co", -2.67, -8.01, -5.38], ["Co", -5.33, -13.35, -2.7], ["Co", -2.66, -10.67, -2.71], ["Co", 0.04, -8.02, -2.71], ["Co", 2.66, -5.33, -2.7], ["Co", -2.64, -13.34, -0.07], ["Co", 0.02, -10.69, -0.02], ["Co", 2.67, -8.01, -0.03], ["Co", -0.01, -13.34, 2.66], ["Co", 2.67, -10.67, 2.66], ["Co", 5.31, -8.03, 2.63], ["Co", 5.33, -10.67, 5.36], ["Co", -8.0, -10.71, -2.68], ["Co", -5.34, -8.01, -2.7], ["Co", -5.33, -10.7, -0.01], ["Co", 0.03, -5.33, 0.0], ["Co", -2.65, -10.7, 2.68], ["Co", 0.04, -8.01, 2.68], ["Co", 2.65, -5.35, 2.68], ["Co", -2.65, -13.32, 5.42], ["Co", 0.02, -10.68, 5.38], ["Co", 2.67, -8.03, 5.38], ["Co", 7.95, -8.01, -10.65], ["Rh", -0.03, -16.02, -10.67], ["Rh", 5.33, -16.01, -5.32], ["Rh", -2.67, -16.01, 2.68], ["Rh", -2.66, -5.33, -2.69], ["Rh", -2.65, -8.02, 0.01], ["Rh", -5.32, -13.37, 2.69]]}, "notes_on_the_results": {"doubts": ["In r²SCAN, PBEsol and LDA a higher range of η moves the value by over 20%."]}, "run_times": ["relaxations with the learned potential PET-MAD, and not DFT, 4 runs (207 atoms): 39 to 48 s each on 4 vCPUs (AMD EPYC, Intel Xeon).", "PBEsol test for moments, in VASP, 4 runs (207 atoms): 1,014 to 2,095 s each on 32 vCPUs (AMD EPYC, Intel Xeon).", "PBEsol relaxation, in VASP, 4 runs (207 atoms): 724 to 2,695 s each on 32 vCPUs (AMD EPYC, Intel Xeon).", "r²SCAN single point with optical matrix elements, in VASP, 6 runs (207 atoms): 1,661 to 3,233 s each on 32 vCPUs (AMD EPYC, Intel Xeon).", "PBEsol single point with optical matrix elements, in VASP, 6 runs (207 atoms): 1,045 to 2,196 s each on 32 vCPUs (AMD EPYC, Intel Xeon).", "LDA single point with optical matrix elements, in VASP, 6 runs (207 atoms): 1,028 to 2,734 s each on 32 vCPUs (AMD EPYC, Intel Xeon)."]}